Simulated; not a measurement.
{"formula": "Ca3Au4Zn2Sn2", "space_group": "P-3m1", "property": "relaxed structure and formation energy", "method": {"name": "r²SCAN", "program": "our DFT code", "known_error": "On alloys and other crystals with few anions or none in our tests, it missed measured formation enthalpies by 0.05 eV per atom and volumes by 1.5% on average. Its competing phases and elements may have used any of our builds. Put on one zero, their energies agreed within 0.13 meV per atom in nine of ten, but about one magnetic run in fifty ended in another state."}, "notes": ["The values with spin–orbit coupling rest on a further run, with no atom moved. All the others leave it out. In our tests on six compounds, our DFT code and VASP differed by 0.01 eV per atom on average in the coupling's effect on the formation energy.", "The hull is built from a list of measured and predicted phases of these elements, in the same method. Most of those were relaxed by a learned potential and then loosely by DFT, which in a few left the potential's cell as it was.", "In our tests the cohesive energies of 22 transition metals missed by 0.4 eV per atom on average, and a compound carries its elements' errors in proportion.", "The states at the Fermi level are averaged over about 0.1 eV.", "A label such as Ca1 counts that element's sites, in the structure's order.", "The formation energy is relative to fcc Ca, fcc Au, hcp Zn and grey Sn.", "Our list of phases has no other structure of this formula, so none was compared.", "r²SCAN puts grey tin, the reference for Sn, about 0.1 eV per atom too far below white tin, the metal (against the real difference in Mehl et al., arXiv:2010.07168). So a metal's formation energy can be about 0.1 eV too high for each Sn atom, as our fit to measured intermetallics also finds, with a wide scatter. That changes its energy above the hull only where elemental Sn is a competing phase."], "structure": {"cell": {"a": 4.599, "c": 13.956}, "sites": [["Ca", "1a", 0, 0, 0], ["Ca", "2c", 0, 0, 0.2626], ["Au", "2d", "1/3", "2/3", 0.1281], ["Au", "2d", "1/3", "2/3", 0.6211], ["Zn", "2d", "1/3", "2/3", 0.8631], ["Sn", "2d", "1/3", "2/3", 0.4168]], "relaxed_in": "r²SCAN", "before_relaxation": {"source": "a calculated one from the Alexandria database", "space_group": "P-3m1", "cell": {"a": 4.668, "c": 13.876}, "sites": [["Ca", "1a", 0, 0, 0], ["Ca", "2c", 0, 0, 0.2617], ["Au", "2d", "1/3", "2/3", 0.1289], ["Au", "2d", "1/3", "2/3", 0.6259], ["Zn", "2d", "1/3", "2/3", 0.8608], ["Sn", "2d", "1/3", "2/3", 0.4166]]}}, "values": {"formation_energy_eV_per_atom": -0.562, "energy_above_hull_meV_per_atom": 125, "cohesive_energy_eV_per_atom": 3.23, "band_gap_eV": 0.0, "states_at_fermi_level_per_eV_per_atom": 0.48, "unenhanced_sommerfeld_coefficient_mJ_per_K2_per_mol_of_atoms": 1.12, "density_g_per_cm3": 8.29, "volume_Å3_per_atom": 23.24, "magnetic_order": "none", "formation_energy_with_spin_orbit_eV_per_atom": -0.577, "band_gap_with_spin_orbit_eV": 0.0, "states_at_fermi_level_with_spin_orbit_per_eV_per_atom": 0.47, "dimensions_of_bonding": 3, "is_polar": false, "nearest_neighbours_Å": {"Au–Zn": 2.66, "Au–Sn": 2.71, "Ca–Au": 3.11}, "neighbours": {"Ca1": "6 Au at 3.20 Å, 6 Zn at 3.27 Å and 2 Ca at 3.67 Å", "Ca2": "6 Au (3 at 3.11 and 3 at 3.25 Å), 3 Zn at 3.18 Å, 3 Sn at 3.42 Å and 1 Ca at 3.67 Å", "Au1": "3 Zn at 2.66 Å and 6 Ca (3 at 3.20 and 3 at 3.25 Å)", "Au2": "4 Sn (3 at 2.71 and 1 at 2.85 Å), 3 Ca at 3.11 Å and 1 Zn at 3.38 Å", "Zn": "4 Au (3 at 2.66 and 1 at 3.38 Å) and 6 Ca (3 at 3.18 and 3 at 3.27 Å)", "Sn": "4 Au (3 at 2.71 and 1 at 2.85 Å) and 3 Ca at 3.42 Å"}, "shortest_distances_of_other_pairs_Å": {"Sn–Sn": 3.53}, "lowest_mixture_of_other_formulas": [{"formula": "CaAuSn", "space_group": "Pnma", "share_of_atoms": 0.545, "formation_energy_eV_per_atom": -0.802, "structure_is_from": "the Materials Project"}, {"formula": "CaAu2Zn2", "space_group": "I4/mmm", "share_of_atoms": 0.455, "formation_energy_eV_per_atom": -0.547, "structure_is_from": "OQMD"}], "energy_above_that_mixture_meV_per_atom": 125}, "notes_on_the_results": {"notes": ["DFT reaches this structure both by itself and after a learned potential has taken the relaxation's first steps. No distortion of lower symmetry was looked for, except any that an order of spins or orbitals brings, so the crystal may be unstable against one.", "No lower state came from starting with parallel spins."]}, "run_times": {"relaxation_and_ground_state": ["The learned potential PET-MAD, first guess at the structure, which DFT may not use (11 atoms): 14 s on 4 vCPUs (AMD EPYC).", "Our DFT code, r²SCAN single point, 6 runs (11 atoms): from 18 s (144 k-points, light settings) to 42 s (450 k-points) on 4 vCPUs (Intel Xeon), summing to 2.7 min.", "Our DFT code, r²SCAN relaxation, 2 runs (11 atoms): 24 s (450 k-points, 5 steps) and 34 s (192 k-points, 9 steps) on 16 vCPUs (Intel Xeon).", "Our DFT code, r²SCAN relaxation (11 atoms, 72 k-points, 4 steps): 26 s on 4 vCPUs (Intel Xeon).", "Our DFT code, r²SCAN single point with band energies (11 atoms, 225 k-points, bands at 127 k-points): 26 s on 16 vCPUs (Intel Xeon).", "Our DFT code, r²SCAN single point with density of states (11 atoms, 144 k-points, 1,152-point k-mesh for the density of states): 24 s on 16 vCPUs (Intel Xeon).", "Our DFT code, r²SCAN+SOC single point with density of states (11 atoms, 144 k-points, 1,152-point k-mesh for the density of states): 54 s on 16 vCPUs (Intel Xeon).", "Together these used 57 vCPU-minutes."]}}